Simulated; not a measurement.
{"property": "how strain changes a point defect's energies", "host": "fluorite-type NiSi2", "formula": "NiSi2", "defect": "Zn on a site of Ni", "symbol": "Zn_Ni", "method": "Plane-wave PAW DFT, in a supercell of 96 sites with 6×6×6 k-points, Methfessel–Paxton smearing of 0.2 eV and the defect's own symmetry, at 0 K and without vibrations, dispersion or spin–orbit coupling. It started on that site and was rattled and relaxed, and no other site was searched. PBEsol relaxed the atoms to 0.005 eV/Å without strain, and to 0.01 at each strain of the series. r²SCAN and RPBE each moved the atoms again, without strain. Each method has its own lattice and elastic constants, and its cutoff's middle is 390 eV in PBEsol, 570 eV in r²SCAN and 390 eV in RPBE. Each relaxed cell was searched for lower electronic states of that symmetry. A strained one starts from the unstrained structure and magnetic order, so another form may come lower under strain. Dipoles come from the stress less the perfect supercell's, averaged over the defect's own symmetry.", "known_error": "On about 4×4×4 k-points the main method (PBEsol, or RPBE in Fe, Co and Ni) missed 63 measured volumes of solutes and vacancies in elemental metals by just over 25% of their mean size on average, with every clear sign right, which narrowly fails a mark that was set beforehand. It was worst in iron and for both vacancies that were checked, whose contractions came out about twice the measured ones. No compound was checked. The series' departures from straight lines depend on the k-mesh, and are unsure.", "definitions": "Strain and stress are positive in tension. The conventional cell's a lies along x and its b in the plane of x and y, and tensors are listed as xx, yy, zz, yz, xz and xy. The elastic dipole is minus the formation energy's slope in the strain, with the atoms' chemical potentials fixed. The relaxation volume is that energy's slope in the pressure, where 1 Å³ is 6.24 meV/GPa. It's the crystal's change of volume at a fixed number of sites. An atom's listed neighbours are only its nearest, and may leave out bonds that are over about a tenth longer. Under biaxial strain the crystal is a film on the named plane with a free face, and under uniaxial stress a bar along the named direction with free sides, both by linear elasticity.", "notes": [], "host_crystal": {"space_group": "Fm-3m", "a_b_c_Å": {"PBEsol": [5.39, 5.39, 5.39], "r²SCAN": [5.386, 5.386, 5.386], "RPBE": [5.479, 5.479, 5.479]}, "volume_per_atom_Å3": {"PBEsol": 13.05, "r²SCAN": 13.02, "RPBE": 13.7}, "bulk_modulus_GPa": {"PBEsol": 160, "r²SCAN": 162, "RPBE": 138}, "elastic_constants_in_PBEsol_GPa": {"C11": 198, "C12": 141, "C44": 81}}, "structure_in_PBEsol": {"point_group_within_0.04_Å": "m-3m", "in_words": "One Zn has 8 Si at 2.44 Å, and lies on a site of Ni, which in the perfect crystal has 8 neighbours at a mean 2.33 Å.", "nearest_atoms_Å": ["Zn 0.00 0.00 0.00", "Si 1.41 1.41 1.41", "Si -1.41 1.41 -1.41", "Si -1.41 -1.41 1.41", "Si -1.41 -1.41 -1.41", "Si 1.41 1.41 -1.41", "Si 1.41 -1.41 1.41", "Si 1.41 -1.41 -1.41", "Si -1.41 1.41 1.41"]}, "Bader_charges_and_volumes_in_PBEsol": "Zn -0.24 e and 12.9 Å³; the perfect host's Ni -0.98 e and 13.4 Å³; the perfect host's Si +0.49 e and 12.9 Å³", "elastic_dipole_eV": {"PBEsol": [10.7, 10.7, 10.7, 0.0, 0.0, 0.0], "r²SCAN": [11.5, 11.5, 11.5, 0.0, 0.0, 0.0], "RPBE": [10.4, 10.4, 10.4, 0.0, 0.0, 0.0]}, "relaxation_volume_Å3": {"PBEsol": 10.7, "r²SCAN": 11.4, "RPBE": 12.1}, "slopes_of_the_formation_energy": {"meV_per_%_of_biaxial_strain": {"(0 0 1)": {"PBEsol": -61, "r²SCAN": -71, "RPBE": -60}}, "meV_per_%_of_strain_under_uniaxial_stress": {"[1 0 0]": {"PBEsol": -18, "r²SCAN": -21, "RPBE": -18}}}, "agreement_of_the_methods": "Each of the defect's volumes and slopes has 3 methods. Of the 3 that aren't close to zero, they agree on every sign, and their range is a median 15% of the largest size.", "series_in_PBEsol": {"hydrostatic_pressure": {"volume_change_%": [-1.5, 0.0, 1.5], "pressure_GPa": [2.49, 0.0, -2.32], "defect": {"change_in_formation_energy_meV": [162, 0, -160], "mean_distance_from_Zn_to_its_8_nearest_Si_Å": [2.426, 2.441, 2.456]}}, "biaxial_strain_on_(0 0 1)": {"strain_%": [-2.0, -1.0, 0.0, 1.0, 2.0], "stress_GPa": [-3.0, -1.44, 0.0, 1.37, 2.76], "volume_change_per_unit_strain": 0.57, "defect": {"change_in_formation_energy_meV": [58, 40, 0, -65, -124], "mean_distance_from_Zn_to_its_8_nearest_Si_Å": [2.433, 2.436, 2.441, 2.448, 2.456]}}, "uniaxial_stress_along_[1 0 0]": {"strain_%": [-1.0, 0.0, 1.0], "stress_GPa": [-0.8, 0.0, 0.81], "volume_change_per_unit_strain": 0.17, "defect": {"change_in_formation_energy_meV": [15, 0, -25], "mean_distance_from_Zn_to_its_8_nearest_Si_Å": [2.44, 2.441, 2.443]}}}, "run_times": ["PBEsol relaxation, in the DFT code (96 atoms): 31 s on 16 vCPUs (AMD EPYC).", "PBEsol relaxation and search for lower states of the perfect supercell, in the DFT code (96 atoms): 55 s on 16 vCPUs (AMD EPYC).", "PBEsol relaxation and search for lower states, in the DFT code (96 atoms): 108 s on 16 vCPUs (Intel Xeon).", "PBEsol relaxations and searches for lower states under strain of the perfect supercell, in the DFT code, 3 runs (96 atoms): 97 to 246 s each on 16 vCPUs (AMD EPYC).", "PBEsol relaxations and searches for lower states under strain, in the DFT code, 3 runs (96 atoms): 172 to 649 s each on 16 vCPUs (AMD EPYC, Intel Xeon).", "r²SCAN relaxation and search for lower states of the perfect supercell, in the DFT code (96 atoms): 91 s on 16 vCPUs (AMD EPYC).", "r²SCAN relaxation and search for lower states, in the DFT code (96 atoms): 206 s on 16 vCPUs (Intel Xeon).", "RPBE relaxation and search for lower states of the perfect supercell, in the DFT code (96 atoms): 55 s on 16 vCPUs (AMD EPYC).", "RPBE relaxation and search for lower states, in the DFT code (96 atoms): 117 s on 16 vCPUs (Intel Xeon)."]}